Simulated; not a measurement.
{"formula": "LaYSb", "space_group": "P4/nmm", "property": "electric field gradients and quadrupole couplings", "method": {"name": "r²SCAN+rVV10", "program": "dft", "known_error": "These runs use the DFT code's usual PAW data, as the ground state did."}, "notes": ["The gradients are for atoms at rest. Vzz is the tensor's principal value of largest size. A coupling is the size of eQVzz/h, for the isotope's tabulated quadrupole moment Q (Stone, IAEA, INDC(NDS)-0833, 2021).", "Spin–orbit coupling is left out, which can move the gradients at and beside Sb. In our tests it moved some heavy elements' by next to nothing, and Bi's in Bi₂Se₃ by over half.", "The gradients are those of the magnetic state, whose order, uneven filling of the orbitals or slight distortion can give a site a gradient or an asymmetry that the structure's symmetry forbids. Where it makes a site's atoms differ, the largest is given. An NQR line leaves out the hyperfine field of that order, which would split it."], "caution": "Some of these results are doubtful; see the notes after them.", "values": {"sites": {"La": {"Vzz_1e21_V_per_m2": -4.49, "asymmetry": 0.0, "isotope": "139La", "quadrupole_coupling_size_MHz": 22.4, "highest_NQR_line_MHz": 4.79}, "Y": {"Vzz_1e21_V_per_m2": -3.55, "asymmetry": 0.0}, "Sb": {"Vzz_1e21_V_per_m2": 2.23, "asymmetry": 0.0, "Vzz_axis": "along c (towards a neighbouring La)", "isotope": "121Sb", "quadrupole_coupling_size_MHz": 29.3, "highest_NQR_line_MHz": 8.79}}}, "structure": {"origin_choice": 2, "cell": {"a": 4.583, "c": 8.878}, "sites": [["La", "2c", 0.25, 0.25, 0.3559], ["Y", "2a", 0.75, 0.25, 0], ["Sb", "2c", 0.25, 0.25, 0.7392]], "relaxed_in": "r²SCAN+rVV10", "starting_structure": "a calculated one from the Alexandria database"}, "ground_state": {"method": "r²SCAN+rVV10", "program": "dft", "energy_above_hull_meV_per_atom": 4, "magnetic_order": "ferrimagnetic", "kind_of_order_is_decided_in_this_method": false}, "notes_on_the_results": {"notes": ["By Löwdin's projections in the DFT code, Sb's p orbital along the axis of Vzz holds 1.29 electrons, and the two across it 1.28 each on average. These counts move charge from anions to cations, so they compare only between sites with like neighbours, and to about 0.03 electron. In our tests an imbalance of under 0.2 electron followed the gradient poorly.", "At La and Y, a coarser mesh of k-points may change the gradient by up to a quarter, or by 0.04 × 10²¹ V/m² where it is small.", "The remaining notes are on the crystal's structure and ground state.", "The magnetic order is undecided, since the lowest states are too close to rank with confidence. DFT often gives a metal weak moments that the real one lacks, so this one's may not be real."]}, "run_times": {"this_property": ["r²SCAN+rVV10 single point with electric field gradients (6 atoms, 2,250 k-points, spin-polarised): 6.5 min on 4 vCPUs (Intel Xeon).", "r²SCAN+rVV10 single point with electric field gradients on a coarser k-mesh as a check (6 atoms, 980 k-points, spin-polarised): 1.9 min on 4 vCPUs (Intel Xeon).", "r²SCAN+rVV10 single point, 2 runs (6 atoms, 486 k-points, spin-polarised): 42 s to 1.8 min each on 4 vCPUs (AMD EPYC).", "Together these used 44 vCPU-minutes."]}}